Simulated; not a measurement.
{"formula": "Ca4NiGa", "space_group": "C2/c", "property": "relaxed structure and formation energy", "method": {"name": "r²SCAN", "program": "dft", "known_error": "On magnetic metals in our tests, it missed measured formation enthalpies by 0.08 eV per atom and volumes by 2% on average. Its competing phases and elements may have used any of our builds. Put on one zero, their energies agreed within 0.13 meV per atom in nine of ten, but about one magnetic run in fifty ended in another state."}, "notes": ["A learned potential took the relaxation's first steps, and DFT finished it. No distortion of lower symmetry was looked for, except any that an order of spins or orbitals brings, so the crystal may be unstable against one.", "The hull is built from a list of measured and predicted phases of these elements, in the same method. Most of those were relaxed by a learned potential and then loosely by DFT, which in a few left the potential's cell as it was.", "In our tests the cohesive energies of 22 transition metals missed by 0.4 eV per atom on average, and a compound carries its elements' errors in proportion.", "The states at the Fermi level are averaged over about 0.1 eV.", "A label such as Ca1 counts that element's sites, in the structure's order.", "The formation energy is relative to fcc Ca, ferromagnetic fcc Ni and α-Ga.", "Our list of phases has no other structure of this formula, so none was compared."], "caution": "Some of these results are doubtful; see the notes after them.", "structure": {"cell": {"a": 9.23, "b": 13.783, "c": 6.391, "beta": 120.83}, "sites": [["Ca", "8f", 0.1224, 0.1763, 0.0871], ["Ca", "8f", 0.2073, 0.4403, 0.2859], ["Ni", "4e", 0, 0.0034, 0.25], ["Ga", "4e", 0, 0.6352, 0.25]], "relaxed_in": "r²SCAN", "before_relaxation": {"source": "a calculated one from the Alexandria database", "space_group": "C2/c", "cell": {"a": 9.139, "b": 13.79, "c": 6.023, "beta": 115.08}, "sites": [["Ca", "8f", 0.12, 0.1743, 0.076], ["Ca", "8f", 0.2063, 0.4328, 0.3165], ["Ni", "4e", 0, 0.0016, 0.25], ["Ga", "4e", 0, 0.6322, 0.25]]}}, "values": {"formation_energy_eV_per_atom": -0.165, "energy_above_hull_meV_per_atom": 92, "cohesive_energy_eV_per_atom": 2.8, "band_gap_eV": 0.0, "states_at_fermi_level_per_eV_per_atom": 0.62, "unenhanced_sommerfeld_coefficient_mJ_per_K2_per_mol_of_atoms": 1.47, "density_g_per_cm3": 2.75, "volume_Å3_per_atom": 29.09, "magnetic_order": "ferromagnetic", "kind_of_order_is_decided_in_this_method": true, "net_moment_μB_per_formula_unit": 0.29, "dimensions_of_bonding": 3, "is_polar": false, "nearest_neighbours_Å": {"Ca–Ni": 2.91, "Ca–Ga": 3.12}, "neighbours": {"Ca1": "2 Ni at 3.04 and 3.09 Å, 2 Ga at 3.14 and 3.19 Å and 8 Ca at 3.52 to 3.83 Å", "Ca2": "2 Ni at 2.91 and 2.96 Å, 2 Ga at 3.12 and 3.24 Å and 8 Ca at 3.52 to 3.83 Å", "Ni": "8 Ca at 2.91 to 3.09 Å and 2 Ni at 3.20 Å", "Ga": "8 Ca at 3.12 to 3.24 Å"}, "lowest_mixture_of_other_formulas": [{"formula": "Ca28Ga11", "space_group": "Imm2", "share_of_atoms": 0.583, "formation_energy_eV_per_atom": -0.362, "structure_is_from": "the Materials Project"}, {"formula": "Ca3Ni2", "space_group": "C2/m", "share_of_atoms": 0.406, "formation_energy_eV_per_atom": -0.102, "structure_is_from": "our own calculations"}, {"formula": "Ca2Ni2Ga", "space_group": "C2/c", "share_of_atoms": 0.011, "formation_energy_eV_per_atom": -0.335, "structure_is_by_analogy": true}], "energy_above_that_mixture_meV_per_atom": 92}, "repeats": [{"of": "relaxation and ground state", "report": ["It gave no result. It was stopped before it finished."], "run_times": {"this_calculation": ["The learned potential PET-OMat, finite-difference Hessian to precondition DFT's relaxation, 2 runs: 9 s (12 atoms) and 17 s (24 atoms) on 4 vCPUs (AMD EPYC)."]}}], "notes_on_the_results": {"notes": ["DFT often gives a metal weak moments that the real one lacks, so this one's may not be real."]}, "run_times": {"relaxation_and_ground_state": ["The learned potential PET-OMat, first guess at the structure, which DFT may not use (12 atoms): 8 s on 4 vCPUs (AMD EPYC).", "r²SCAN single point, 2 runs (12 atoms): 25 s (105 k-points, light settings) and 48 s (36 k-points, spin-polarised) on 4 vCPUs (AMD EPYC).", "r²SCAN single point, 20 runs (spin-polarised): from 16 s (12 atoms, 96 k-points, light settings) to 2.8 min (24 atoms, 144 k-points) on 16 vCPUs (AMD EPYC), summing to 15 min.", "r²SCAN relaxation (12 atoms, 128 k-points, spin-polarised, 7 steps): 93 s on 16 vCPUs (AMD EPYC).", "r²SCAN single point with band energies (12 atoms, 288 k-points, bands at 203 k-points, spin-polarised): 78 s on 16 vCPUs (AMD EPYC).", "Together these used 4.9 vCPU-hours."]}}